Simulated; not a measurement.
{"formula": "La5V2O12", "space_group": "C2", "property": "surface energy and band edges", "of": {"face": "(0 0 1)", "terminations": ["LaO2, with 2 O at 0.70 Å beneath it as cut", "La, with 2 O at 0.47 Å beneath it as cut"]}, "method": {"name": "r²SCAN+U (U = 1 eV on V) on a slab", "program": "dft"}, "notes": ["Those differ slightly, which adds to the error of any difference between the runs, and can by itself fail a check.", "The cut breaks 15.5 La–O (2.41 to 2.59 Å) bonds per nm², for the two new faces together.", "The slab's two sides differ, so its energy and stress are their means, and any pair of numbers is in the order of the terminations.", "With a U, the d or f electrons at a face may have several states, and no other was sought.", "The slab is bare and stoichiometric. A learned potential (PET-OMat) chose its cut.", "The remaining notes are on the crystal's structure and ground state.", "r²SCAN+U can choose the wrong magnetic order, or give one to a crystal that really has none.", "A U can give moments to a compound with one d electron that really has none, as it does the metal SrVO₃, and VO₂, whose ions really pair.", "With a U, an order of the d orbitals can distort a crystal far more than it really does."], "caution": "Some of these results are doubtful; see the notes after them.", "structure": {"cell": {"a": 12.691, "b": 6.089, "c": 7.765, "beta": 107.44}, "sites": [["La", "2a", 0, 0, 0], ["La", "4c", 0.1879, 0.4975, 0.8554], ["La", "4c", 0.1917, 0.4996, 0.3353], ["V", "2b", 0, 0.2006, 0.5], ["V", "2b", 0, 0.7275, 0.5], ["O", "4c", 0.0015, 0.0182, 0.672], ["O", "4c", 0.0013, 0.5022, 0.3333], ["O", "4c", 0.1501, 0.2599, 0.5727], ["O", "4c", 0.1507, 0.7477, 0.5731], ["O", "4c", 0.1552, 0.7503, 0.0808], ["O", "4c", 0.1556, 0.2483, 0.0815]], "relaxed_in": "r²SCAN+U (U = 1 eV on V)", "starting_structure": "a calculated one from the Alexandria database", "slab": {"atoms": 57, "thickness_A": 22.2, "surface_cell": {"a": 6.09, "b": 7.04, "gamma": 115.6}}}, "values": {"mean_surface_energy_J_per_m2": null, "ionisation_energy_eV": null, "electron_affinity_eV": null}, "ground_state": {"method": "r²SCAN+U", "program": "dft", "energy_above_hull_meV_per_atom": 26, "magnetic_order": "ferromagnetic", "kind_of_order_is_decided_in_this_method": false}, "notes_on_the_results": {"notes": ["As cut, the slab has an electric field inside, from a polar cut or from charge that passes between its sides, and it wasn't relaxed. Another termination of this face needn't have one. Such a field tilts a slab's levels, and makes its energy depend on its thickness. So its figures are unreliable, and none is given as a value.", "The remaining notes are on the crystal's structure and ground state.", "The crystal's relaxation began in space group C2/m with 19 atoms in the primitive cell, and didn't keep that symmetry.", "The magnetic order is undecided, since the lowest states are too close to rank with confidence.", "The gap depends on the order: in r²SCAN+U and on the same k-points, another state, with opposed spins and no net moment, has a gap that is 0.05 eV wider."], "on_the_method": {"known_error": "None applies, since it gives no value."}}, "run_times": {"this_property": ["The learned potential PET-OMat, first guess at the structure, which DFT may not use (19 atoms): 8 s on 4 vCPUs (AMD EPYC).", "The learned potential PET-OMat, screening and relaxations of candidate slabs, 6 runs (at most 96 atoms): from 69 s (1 face) to 5.7 min (14 faces) on 16 vCPUs, summing to 16 min.", "r²SCAN+U single point, with its SCF unconverged (114 atoms, 6 k-points, spin-polarised, cell with vacuum): 19 min on 32 vCPUs (AMD EPYC).", "r²SCAN+U single point, 2 runs (spin-polarised, cell with vacuum): 59 min (57 atoms, 72 k-points) and 2.7 h (114 atoms, 6 k-points) on 32 vCPUs.", "r²SCAN+U single point (57 atoms, 12 k-points, spin-polarised, cell with vacuum): 9.2 min on 16 vCPUs (AMD EPYC).", "r²SCAN+U single point, 4 runs (19 atoms, spin-polarised): from 40 s to 57 s (both of those: 48 k-points) on 4 vCPUs (AMD EPYC), summing to 3.4 min.", "r²SCAN+U single point, 3 runs (spin-polarised, cell with vacuum): from 8.4 min (57 atoms, 56 k-points) to 53 min (114 atoms, 40 k-points) on 32 vCPUs, summing to 1.9 h.", "r²SCAN+U single point, 13 runs (spin-polarised): from 13 s (38 atoms, 4 k-points, cell with vacuum) to 9.7 min (95 atoms, 9 k-points, cell with vacuum) on 16 vCPUs (AMD EPYC), summing to 43 min.", "r²SCAN+U relaxation in a fixed cell, 3 runs (spin-polarised): from 37 s (19 atoms, 48 k-points, 7 steps) to 2.2 min (57 atoms, 9 k-points, cell with vacuum, 8 steps) on 16 vCPUs (AMD EPYC), summing to 4.4 min.", "r²SCAN+U single point with band energies (57 atoms, 12 k-points, bands at 20 k-points, spin-polarised, cell with vacuum): 3.8 min on 16 vCPUs (AMD EPYC).", "r²SCAN+U single point with band energies (19 atoms, 30 k-points, bands at 1 k-point, spin-polarised): 21 s on 4 vCPUs (AMD EPYC).", "HSE06 single point with band energies (19 atoms, 30 k-points, bands at 4 k-points, spin-polarised): 81 s on 16 vCPUs (AMD EPYC).", "HSE06 single point (38 atoms, 4 k-points, spin-polarised, cell with vacuum): 22 min on 16 vCPUs (AMD EPYC).", "Together these used 216 vCPU-hours.", "These runs were for 7 cuts of its faces together."]}}